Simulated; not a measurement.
{"formula": "CsTmZnSe3", "space_group": "Cmcm", "property": "point defect", "of": {"defect": "Li on Zn's site"}, "method": {"name": "r²SCAN+rVV10 supercell at one k-point, searched from several starting structures in PBEsol, corrected for its size, and set against HSE06's band edges", "program": "VASP 6.6.1, with our DFT code for the band edges and the permittivity, and pydefect 0.10.1 for the correction", "known_error": "Twenty-four acceptors' levels were 0.26 eV from measured ones on average, and mostly too deep, and localised holes were up to 0.8 eV too deep; formation energies were 0.5 eV off for Schottky and Frenkel pairs, nearly all in halides, and a like calculation of neutral oxygen vacancies was 0.8 eV off."}, "notes": ["Charges from +1 to −1 were calculated, in a supercell of 48 atoms whose images lie 10.0 Å apart. There, at one mean-value k-point, away from Γ, VASP relaxed ten defect structures with PBEsol, and then, with r²SCAN+rVV10, the best at each charge that the defect held. A relaxation stops, often at its first step in the second functional, once it is predicted to gain under 4 meV more in the first or 8 meV in the second, and that gain is counted. One that runs out of steps may have up to 50 meV left. The size correction (after Kumagai and Oba) uses a static permittivity of 6.7 to 12.2 by axis.", "The competing phases have Tm only as trivalent, so a real phase with another valence could raise the defect's least cost.", "The remaining notes are on the crystal's structure and ground state.", "Tm is calculated as trivalent, with its 4f electrons held in the core, so their moment and levels are left out. Its PAW file is pslibrary's, regenerated with an added f projector that was set by agreement with VASP.", "Tm's empty 4f level may really lie below the conduction band, and narrow the gap.", "The gap in r²SCAN+rVV10 is usually too narrow, unless a real 4f level lies inside it."], "caution": "Some of these results are doubtful; see the notes after them.", "values": {"host_band_gap_eV": 3.07, "stable_charges": [0, -1], "further_charges_may_be_stable": true, "transition_levels": [{"charges": "0/-1", "above_valence_band_eV": 0.23, "below_conduction_band_eV": 2.83}], "formation_energy_with_fermi_level_at_valence_band_top_eV": {"+1": 1.02, "0": 0.77, "-1": 1.0}, "formation_energy_with_fermi_level_in_mid_gap_eV": -0.53, "growth_for_these_energies": {"favours_the_defect": "most", "chemical_potentials_from_elements_at_0_K_eV": {"Li": -2.09, "Zn": -1.74}, "in_equilibrium_with": ["solid CsTmSe₂ (structure by analogy)", "solid Cs₂Se₃ from the Materials Project", "solid LiTmSe₂ (structure by analogy)", "solid CsLiZnSe₂ from OQMD"]}, "unpaired_electrons": {"0": 1, "-1": 0}}, "structure": {"cell": {"a": 4.08, "b": 15.806, "c": 10.761}, "sites": [["Cs", "4c", 0, 0.2583, 0.25], ["Tm", "4a", 0, 0, 0], ["Zn", "4c", 0, 0.5407, 0.25], ["Se", "4c", 0, 0.946, 0.25], ["Se", "8f", 0, 0.3822, 0.5556]], "relaxed_in": "r²SCAN+rVV10", "starting_structure": "a measured one from the Crystallography Open Database"}, "ground_state": {"method": "r²SCAN+rVV10", "program": "our DFT code", "energy_above_hull_meV_per_atom": 0, "magnetic_order_without_4f_moments": "none"}, "notes_on_the_results": {"notes": ["Aligned by the mean electrostatic potential, HSE06's valence-band top lies 0.29 eV below r²SCAN+rVV10's, and its conduction-band bottom 0.19 eV above r²SCAN+rVV10's, whose gap is 2.59 eV with the supercell's settings. The 4f electrons of Tm are held in the core, so any band edge, level or trapping that they would bring is left out. Unless it is said below, a deep level stays put while those edges move, so its depth changes by that edge's shift.", "At the level (0/−1) the hole is localised on a pair of Se that were 4.07 Å apart, though it is at the point of spreading. Its energy is taken from the orbital that it empties, in the distorted cell with that orbital filled, since r²SCAN would spread it out, and moves with the valence-band top from r²SCAN to HSE06. In our tests holes that spread this far over their neighbours came out 0.2 to 0.3 eV too deep in a cell of the usual size. So this acceptor may really be shallow. It isn't known whether the defect can turn positive, since no starting structure put a second hole into the first one's distortion.", "At a charge of −1, it has 4 Se at 2.49 to 2.58 Å, where Zn had 4 Se at 2.42 to 2.53 Å. At a charge of 0 the defect has the localised hole. It is shared by two Se, which close from 4.07 to 3.68 Å and hold 39% and 20% of its orbital.", "At a charge of +1 it or the atoms near it can rearrange, but the best such structure that was found misses being stable by 0.25 eV where it comes nearest: it has 4 Se at 2.41 to 2.47 Å, where Zn had 4 Se at 2.42 to 2.53 Å, and lies 1.2 Å off the site, and 2 Se atoms have moved 0.9 Å towards the defect's site, and two Se have formed a bond of 2.45 Å.", "The following capture's numbers are only for information, and aren't settled, since the carrier is loosely trapped, and in GaN such a one's emission came out 0.8 eV too low. At a charge of 0 the defect can capture an electron from the conduction-band bottom, which frees 2.83 eV. The atoms then move, by 5.7 amu^½ Å in mass-weighted distance, and give 0.58 eV to phonons, so the emission peaks at 2.25 eV. Of that relaxation, 0.17 eV is the correction for the cell's size, mostly for the ions' polarisation beyond it. The motion and its forces are only those within the cell. By the forces that set off that motion, the phonons' mean energy is 20 meV, and so the Huang–Rhys factor is 29. That makes the band 0.26 eV wide at half its height in the cold, and 0.42 eV at 300 K. The two states' parabolas cross 2.2 eV up, which is the classical barrier to capture without light. Any error in HSE06's gap passes into these energies.", "With the Fermi level less than 2.06 eV below the conduction-band bottom its energy is below zero, so it would form until it had pushed the Fermi level back.", "Only the nearest neighbours are listed, so longer bonds may be left out. HSE06 often makes so wide a gap too narrow, by a few tenths of an eV or, in the widest, by over 2 eV, so levels may lie further from one edge or both than is given, and one just inside the true gap may be missed. The edges' error also passes into the formation energies of charged states, and of those with a shallow or localised carrier."]}, "run_times": {"this_property": ["Our DFT code, r²SCAN single point, 2 runs (12 atoms): 14 s (48 k-points) and 20 s (120 k-points) on 4 vCPUs (Intel Xeon).", "Our DFT code, r²SCAN single point with band energies (12 atoms, 48 k-points, bands at 52 k-points): 13 s on 16 vCPUs (Intel Xeon).", "Our DFT code, r²SCAN single point with band energies, 2 runs (12 atoms): 13 s (48 k-points, bands at 8 k-points) and 27 s (81 k-points, bands at 4 k-points) on 4 vCPUs (Intel Xeon).", "Our DFT code, HSE06 single point with band energies (12 atoms, 48 k-points, bands at 1 k-point): 2.8 min on 16 vCPUs (Intel Xeon).", "Our DFT code, r²SCAN DFPT Γ-point phonons, permittivity and Born charges with their ground state (12 atoms, 81 k-points, 768-point k-mesh for the field's response in a reduced basis): 26 min on 16 vCPUs (Intel Xeon).", "pydefect, finite-size charge corrections, 16 runs: 2 to 3 s each on 4 vCPUs, summing to 40 s.", "Its runs, timed or not, include those on the perfect crystal, and any on an element, but not those behind its hull of competing phases."]}}